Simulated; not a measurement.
{"formula": "InI2", "space_group": "Pnna", "property": "large polarons", "method": {"name": "r²SCAN+rVV10, by Fröhlich's model and Feynman's solution of it, from the band masses, the Born charges and the vibrations at Γ, with the response to a field in r²SCAN", "program": "dft", "known_error": "In our tests on six simple semiconductors and halides, the electrons' coupling lay within 20% of the value that follows from measurements in five (listed by Devreese, arXiv:cond-mat/0004497) and was half of it in CuCl (whose measured phonon we took from memory), and holes, edges of d or f bands and compounds of Pb, Bi or Po weren't tested."}, "notes": ["Spin–orbit coupling is left out. Where an edge is made of the levels of In or I, other than s levels, it can change that carrier's mass severalfold, and the other values change with the mass.", "Masses are in electron masses, at the polar phonons' energy from each band edge, and α is the Fröhlich coupling. The model leaves out short-range forces, which can trap a carrier whatever its α.", "Here k is in the reciprocal vectors of the cell that is given.", "The remaining notes are on the crystal's structure and ground state.", "The gap of a halide in r²SCAN+rVV10 is typically 25 to 35% too narrow, by our tests."], "caution": "Some of these results are doubtful; see the notes after them.", "values": {"electron_frohlich_coupling": null, "electron_polaron_binding_meV": null, "electron_polaron_mass_m_e": null, "hole_frohlich_coupling": null, "hole_polaron_binding_meV": null, "hole_polaron_mass_m_e": null, "mean_longitudinal_polar_phonon_meV": null}, "structure": {"cell": {"a": 8.396, "b": 10.852, "c": 11.119}, "sites": [["In", "4c", 0.25, 0, 0.1769], ["In", "4d", 0.6558, 0.25, 0.25], ["I", "8e", 0.01, 0.5484, 0.8184], ["I", "8e", 0.1549, 0.6969, 0.4585]], "relaxed_in": "r²SCAN+rVV10", "starting_structure": "a measured one from the Crystallography Open Database"}, "ground_state": {"method": "r²SCAN+rVV10", "program": "dft", "energy_above_hull_meV_per_atom": 5, "magnetic_order": "none"}, "notes_on_the_results": {"notes": ["A polar vibration is so soft that the coupling depends on small errors in the forces. The lowest polar one lies at 24 cm⁻¹, and its kinetic energy is 81% I and 19% In. Adding (2.5 meV)² to the square of each vibration's energy changes the coupling by more than our limit of 8%.", "ε∞ is 4.98 and ε₀ is 14.2, and 1/ε∞ − 1/ε₀, as a mean over directions, is 0.130. The longitudinal polar modes that screen most lie between 6 and 23 meV. One mean stands for them only roughly. Of all this, only ε∞ counts as a value.", "Electrons, at Γ: the conductivity mass is 0.42, and α uses ⟨√m⟩² = 0.42. Summed over the polar modes, α is 3.24, and with a mean phonon of 10 meV the length √(ħ/2mω) is 30.2 Å. The polaron is bound by 33.4 meV, and its mass is 0.85. None of these numbers for the electrons counts as a value, since they rest on that soft vibration.", "Holes, at Γ: the conductivity mass is 1.4, and α uses ⟨√m⟩² = 2.0. Summed over the polar modes, α is 7.04, and with a mean phonon of 10 meV the length √(ħ/2mω) is 13.9 Å. The polaron is bound by 80.8 meV, and its mass is 410. With the band's anisotropy, the coupling is taken to add to the polaron's mass as α = 12.08 would in a round band. By direction and band, the masses run from about 0.52 to 21 or more, so one mass stands for them only roughly. The polaron's binding and mass are unsure, since so strongly coupled a carrier may well trap itself and hop, which a large polaron's model doesn't describe. Another valley at a point near k = (0.5, 0.43, 0.5), 0.10 eV further from the gap, is left out. None of these numbers for the holes counts as a value, since they rest on that soft vibration.", "The lowest vibration at Γ, at 18 cm⁻¹, is too near zero to tell whether the crystal would distort."]}, "run_times": {"this_property": ["r²SCAN+rVV10 finite-difference Γ-point phonons with their ground state (24 atoms, 16 k-points): 4.7 min on 16 vCPUs (Intel Xeon).", "r²SCAN DFPT permittivity and Born charges with their ground state (24 atoms, 16 k-points, further k-points of its own for the field's response): 2.4 min on 16 vCPUs (Intel Xeon).", "r²SCAN+rVV10 single point with band energies, 4 runs (24 atoms, 12 k-points): from 11 s (bands at 7 k-points) to 54 s (bands at 56 k-points) on 16 vCPUs (Intel Xeon), summing to 96 s.", "Together these used 2.3 vCPU-hours."]}}